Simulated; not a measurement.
{"formula": "TiBr2F", "space_group": "Immm", "property": "band gap and magnetic moments under pressure", "method": {"name": "r²SCAN+U+rVV10 (U = 1.4 eV on Ti), from cells of slightly less and more volume with the shape and atoms relaxed, at 0 K", "program": "dft", "known_error": "In our tests of r²SCAN on nine mostly stiff crystals without moments, the gap's dE/d ln V was on average 1.0 eV from the measured one and its dE/dP 7 meV per GPa, though a soft crystal's error per GPa can be many times that, and those tests say nothing of a magnet's slopes."}, "notes": ["Its molecules, chains or layers are only weakly bound to one another, so the modulus, and any slope per GPa, is rough.", "The remaining notes are on the crystal's structure and ground state.", "In our tests on five chlorides and bromides, the gap in r²SCAN with a U was up to 1.5 eV too narrow. We have tested no fluoride, whose gap may be several eV too narrow.", "r²SCAN+U+rVV10 can choose the wrong magnetic order, or give one to a crystal that really has none.", "A U can give moments to a compound with one d electron that really has none, as it does the metal SrVO₃, and VO₂, whose ions really pair."], "caution": "Some of these results are doubtful; see the notes after them.", "values": {"gap_slope_with_pressure_meV_per_GPa": -45.9, "gap_slope_with_log_volume_eV": 0.99, "least_direct_gap_slope_with_log_volume_eV": 0.98, "log_moment_slope_with_log_volume": 0.08, "hydrostatic_bulk_modulus_GPa": 21.6}, "structure": {"cell": {"a": 3.702, "b": 3.902, "c": 12.842}, "sites": [["Ti", "2a", 0, 0, 0], ["Br", "4j", 0.5, 0, 0.1413], ["F", "2d", 0.5, 0, 0.5]], "relaxed_in": "r²SCAN+U+rVV10 (U = 1.4 eV on Ti)", "starting_structure": "a calculated one, made by putting other elements into a structure from the Materials Project or the Crystallography Open Database and relaxing it with the learned potential PET-OMat"}, "ground_state": {"method": "r²SCAN+U+rVV10", "program": "dft", "energy_above_hull_meV_per_atom": 0, "band_gap_eV": 1.61, "magnetic_order": "antiferromagnetic"}, "notes_on_the_results": {"notes": ["With 2% less and more volume (steps of 0.02 in ln V), and the shape and atoms relaxed, in the same magnetic order, the pressure changes by +0.48 and −0.38 GPa, which is a bulk modulus of 21.6 GPa. Each 1% of volume changes a by 0.13%, b by 0.07% and c by 0.80%.", "The r²SCAN+U+rVV10 gap changes by −20 meV when squeezed and by +20 meV when stretched, so dE/d ln V is 0.99 eV and dE/dP is −45.9 meV per GPa.", "The least direct gap changes by −20 meV when squeezed and by +19 meV when stretched, so its dE/d ln V is 0.98 eV and its dE/dP is −45.3 meV per GPa.", "The integral of the spin density's size, which is 0.27 μB per atom, changes by −0.16% when squeezed and by +0.15% when stretched, so d ln m/d ln V is 0.08.", "A slope of under 1 eV in the volume is within the method's error, so even its sign is unsure.", "The remaining notes are on the crystal's structure and ground state.", "Learned potentials relaxed some other structures of this formula and put them higher, and DFT didn't calculate them, so one may still be lower."]}, "run_times": {"this_property": ["r²SCAN+U+rVV10 relaxation in a fixed cell, 7 runs (8 atoms, 225 k-points, spin-polarised): from 8 s (2 steps) to 29 s (3 steps) on 16 vCPUs (Intel Xeon), summing to 1.8 min.", "r²SCAN+U+rVV10 single point with band energies, 3 runs (8 atoms, 225 k-points, bands at 64 k-points, spin-polarised): 8 to 12 s each on 16 vCPUs (Intel Xeon), summing to 30 s.", "Together these used 37 vCPU-minutes."]}}